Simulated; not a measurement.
{"formula": "Y2FeIrSi2", "space_group": "P-4m2", "property": "magnetic moments under pressure", "method": {"name": "r²SCAN, from cells of slightly less and more volume with the shape and atoms relaxed, at 0 K", "program": "dft", "known_error": "In our tests of r²SCAN on three strongly magnetic metals, the net moment's fall with pressure was within 12% of the measured one in two of them, but three times too small in YFe₂, and in 29 crystals whose d ln m/d ln V was 1 or more, another meta-GGA found no magnetic order in half, and typically differed by a factor of two in the rest."}, "notes": ["The values leave out spin–orbit coupling.", "The remaining notes are on the crystal's structure and ground state.", "r²SCAN puts the magnetic metals Cr, Fe and Co too low in energy beside many of their compounds, so one that has been made can seem unstable, most of all where that element is among its competing phases.", "r²SCAN can give a metal moments that are too large, or that the real one lacks, and can choose the wrong order."], "structure": {"cell": {"a": 4.069, "c": 6.66}, "sites": [["Y", "2g", 0, 0.5, 0.3233], ["Fe", "1a", 0, 0, 0], ["Ir", "1b", 0.5, 0.5, 0], ["Si", "2g", 0, 0.5, 0.8096]], "relaxed_in": "r²SCAN", "starting_structure": "a calculated one, made by putting other elements into a structure from the Materials Project or the Crystallography Open Database and relaxing it with the learned potential PET-OMat"}, "values": {"log_moment_slope_with_log_volume": 4.04, "hydrostatic_bulk_modulus_GPa": 105}, "ground_state": {"method": "r²SCAN", "program": "dft", "energy_above_hull_meV_per_atom": 76, "magnetic_order": "ferrimagnetic", "kind_of_order_is_decided_in_this_method": false}, "notes_on_the_results": {"notes": ["With 2% less and more volume (steps of 0.02 in ln V), and the shape and atoms relaxed, in the same magnetic order, the pressure changes by +2.24 and −1.98 GPa, which is a bulk modulus of 105 GPa. Each 1% of volume changes a by 0.26% and c by 0.47%.", "The integral of the spin density's size, which is 0.28 μB per atom, changes by −8.65% when squeezed and by +7.51% when stretched, so d ln m/d ln V is 4.04. The net moment changes by −0.002 and −0.001 μB per formula unit."]}, "run_times": {"this_property": ["r²SCAN relaxation in a fixed cell, 8 runs (12 atoms, 400 k-points, spin-polarised): from 51 s to 1.7 min (both of those: 3 steps) on 16 vCPUs, summing to 11 min."]}}